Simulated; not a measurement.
{"formula": "VMo14Cr", "space_group": "P4/mmm", "property": "relaxed structure and formation energy", "method": {"name": "r²SCAN", "program": "dft", "known_error": "On alloys and other crystals with few anions or none in our tests, it missed measured formation enthalpies by 0.05 eV per atom and volumes by 1.5% on average. Its competing phases and elements may have used any of our builds. Put on one zero, their energies agreed within 0.13 meV per atom in nine of ten, but about one magnetic run in fifty ended in another state."}, "notes": ["A learned potential took the relaxation's first steps, and DFT finished it. No distortion of lower symmetry was looked for, except any that an order of spins or orbitals brings, so the crystal may be unstable against one.", "The hull is built from a list of measured and predicted phases of these elements, in the same method. Most of those were relaxed by a learned potential and then loosely by DFT, which in a few left the potential's cell as it was.", "In our tests the cohesive energies of 22 transition metals missed by 0.4 eV per atom on average, and a compound carries its elements' errors in proportion.", "The states at the Fermi level are averaged over about 0.1 eV.", "A label such as Mo1 counts that element's sites, in the structure's order.", "The formation energy is relative to bcc V, bcc Mo and antiferromagnetic bcc Cr.", "Our list of phases has no other structure of this formula, so none was compared.", "r²SCAN puts the magnetic metals Cr, Fe and Co too low in energy beside many of their compounds, so one that has been made can seem unstable, most of all where that element is among its competing phases. In our tests, the formation energies of CoSb, Co₂P, Zr₂Co, HfCo₂, FeGe, FeSi and Cr₃Si lay about 0.1 to 0.2 eV per atom above measured ones, but those of Pt's alloys with Cr or Fe (CrPt₃, FePt, FePt₃ and Fe₃Pt) lay about as far below.", "This is the lowest state found from 12 collinear starts. The list's distances and energies, per Cr, are from rougher runs with fewer k-points, on the structure relaxed from parallel spins."], "caution": "Some of these results are doubtful; see the notes after them.", "structure": {"cell": {"a": 6.247, "c": 6.249}, "sites": [["V", "1a", 0, 0, 0], ["Mo", "1b", 0, 0, 0.5], ["Mo", "1d", 0.5, 0.5, 0.5], ["Mo", "2e", 0, 0.5, 0.5], ["Mo", "2f", 0, 0.5, 0], ["Mo", "8r", 0.2507, 0.2507, 0.2468], ["Cr", "1c", 0.5, 0.5, 0]], "relaxed_in": "r²SCAN", "before_relaxation": {"source": "a calculated one from the Alexandria database", "space_group": "P4/mmm", "cell": {"a": 6.282, "c": 6.283}, "sites": [["V", "1a", 0, 0, 0], ["Mo", "1b", 0, 0, 0.5], ["Mo", "1d", 0.5, 0.5, 0.5], ["Mo", "2e", 0, 0.5, 0.5], ["Mo", "2f", 0, 0.5, 0], ["Mo", "8r", 0.2506, 0.2506, 0.2466], ["Cr", "1c", 0.5, 0.5, 0]]}}, "values": {"formation_energy_eV_per_atom": 0.005, "energy_above_hull_meV_per_atom": 36, "cohesive_energy_eV_per_atom": 5.43, "band_gap_eV": 0.0, "states_at_fermi_level_per_eV_per_atom": 0.48, "unenhanced_sommerfeld_coefficient_mJ_per_K2_per_mol_of_atoms": 1.13, "density_g_per_cm3": 9.85, "volume_Å3_per_atom": 15.24, "magnetic_order": "none", "list_of_orders": [{"order": "parallel spins (0.9 μB on Cr)", "energy_meV_per_magnetic_atom": 0}, {"order": "no moments", "energy_meV_per_magnetic_atom": 33}, {"order": "spins opposed in half of the Cr–Cr pairs at 6.25 Å (0.2 μB on Cr)", "energy_meV_per_magnetic_atom": 34}, {"order": "spins opposed in 2/3 of the Cr–Cr pairs at 6.25 Å (0.3 μB on Cr)", "energy_meV_per_magnetic_atom": 34}], "dimensions_of_bonding": 3, "is_polar": false, "nearest_neighbours_Å": {"Mo–Cr": 2.69, "Mo–Mo": 2.69, "V–Mo": 2.7}, "neighbours": {"V": "14 Mo (8 at 2.70 and 6 at 3.12 Å)", "Mo1": "12 Mo (8 at 2.72 and 4 at 3.12 Å) and 2 V at 3.12 Å", "Mo2": "12 Mo (8 at 2.71 and 4 at 3.12 Å) and 2 Cr at 3.12 Å", "Mo3": "14 Mo (8 at 2.72 and 6 at 3.12 Å)", "Mo4": "10 Mo (8 at 2.69 and 2 at 3.12 Å), 2 V at 3.12 Å and 2 Cr at 3.12 Å", "Mo5": "1 Cr at 2.69 Å, 12 Mo (6 at 2.69 to 2.72 and 6 at 3.08 to 3.16 Å) and 1 V at 2.70 Å", "Cr": "14 Mo (8 at 2.69 and 6 at 3.12 Å)"}, "lowest_mixture_of_other_formulas": [{"formula": "VMo11", "space_group": "Immm", "share_of_atoms": 0.75, "formation_energy_eV_per_atom": -0.041, "structure_is_by_analogy": true}, {"formula": "Mo", "share_of_atoms": 0.188}, {"formula": "Cr", "share_of_atoms": 0.062}], "energy_above_that_mixture_meV_per_atom": 36}, "notes_on_the_results": {"notes": ["With fewer k-points, parallel spins kept moments of up to 0.9 μB, which their final run lost."]}, "run_times": {"relaxation_and_ground_state": ["The learned potential PET-OMat, first guess at the structure, which DFT may not use (16 atoms): 10 s on 4 vCPUs (AMD EPYC).", "r²SCAN single point, 4 runs (16 atoms): from 16 s (128 k-points, light settings) to 30 s (128 k-points, spin-polarised, light settings) on 4 vCPUs (AMD EPYC), summing to 98 s.", "r²SCAN single point, 9 runs: from 18 s (16 atoms, 864 k-points) to 47 s (16 atoms, 864 k-points, spin-polarised) on 16 vCPUs, summing to 5.3 min.", "r²SCAN relaxation, 8 runs (16 atoms): from 11 s (150 k-points, 5 steps) to 2.4 min (864 k-points, spin-polarised, 6 steps) on 16 vCPUs (AMD EPYC), summing to 9.1 min.", "r²SCAN single point, 5 runs (spin-polarised, light settings): from 43 s (32 atoms, 4×4×4 k-mesh) to 3.5 min (64 atoms, 32 k-points) on 16 vCPUs (AMD EPYC), summing to 8.7 min.", "r²SCAN single point (16 atoms, 128 k-points, spin-polarised, light settings): 83 s on 4 vCPUs (AMD EPYC).", "r²SCAN relaxation, 6 runs (spin-polarised): from 3.6 min (32 atoms, 72 k-points, 5 steps) to 13 min (64 atoms, 54 k-points, 4 steps) on 16 vCPUs (AMD EPYC), summing to 42 min.", "r²SCAN single point with band energies (16 atoms, 200 k-points, bands at 100 k-points): 16 s on 16 vCPUs (AMD EPYC).", "Together these used 18 vCPU-hours."]}}